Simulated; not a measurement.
{"formula": "NaSbCl2F4", "space_group": "P4_2/m", "property": "spin–orbit splittings at the band edges", "method": {"name": "r²SCAN with spin–orbit coupling", "program": "dft", "known_error": "In our tests on 11 semiconductors with no atom heavier than tellurium, r²SCAN's split-off energies were typically 5% under the measured ones (in Carrier and Wei, arXiv:cond-mat/0403409), while its gaps are usually too narrow, and its spin splittings have had only one test against measurement (Sakano et al., arXiv:1205.3005)."}, "notes": ["The bands, and so the gap, were made self-consistent with spin–orbit coupling, with no atom moved.", "The crystal has an inversion, which with time reversal keeps every level twofold, so no band's spins are split.", "The remaining notes are on the crystal's structure and ground state.", "The gap of a halide in r²SCAN is typically 25 to 35% too narrow, by our tests."], "structure": {"cell": {"a": 5.763, "c": 9.646}, "sites": [["Na", "2e", 0, 0, 0.25], ["Sb", "2c", 0, 0.5, 0], ["Cl", "4j", 0.3011, 0.2312, 0], ["F", "8k", 0.149, 0.6813, 0.1412]], "relaxed_in": "r²SCAN", "starting_structure": "a calculated one, made by putting other elements into a structure from the Materials Project or the Crystallography Open Database and relaxing it with the learned potential PET-OMat"}, "values": {"r²SCAN_gap_without_the_coupling_eV": 4.13, "r²SCAN_gap_with_the_coupling_eV": 4.12, "valence_top_at": "M", "conduction_bottom_at": "Γ", "valence_spin_splitting_meV": 0, "valence_spin_splitting_coefficient_α_eV_Å": 0, "conduction_spin_splitting_meV": 0, "conduction_spin_splitting_coefficient_α_eV_Å": 0}, "ground_state": {"method": "r²SCAN", "program": "dft", "energy_above_hull_meV_per_atom": 14, "magnetic_order": "none"}, "notes_on_the_results": {"notes": ["Without the coupling, neither edge is a threefold level that lies clear of the other bands, so no split-off energy is given."]}, "run_times": {"this_property": ["r²SCAN+SOC single point with band energies (16 atoms, 36 k-points, with a search for the band edges over many further k-points): 7 s on 16 vCPUs (AMD EPYC)."]}}